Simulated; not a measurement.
{"formula": "NiPdPt6", "space_group": "P4/mmm", "property": "magnetic moments under pressure", "method": {"name": "r²SCAN, from cells of slightly less and more volume with the shape and atoms relaxed, at 0 K", "program": "dft", "known_error": "In our tests of r²SCAN on three strongly magnetic metals, the net moment's fall with pressure was within 12% of the measured one in two of them, but three times too small in YFe₂, and in 29 crystals whose d ln m/d ln V was 1 or more, another meta-GGA found no magnetic order in half, and typically differed by a factor of two in the rest."}, "notes": ["The values leave out spin–orbit coupling.", "The remaining notes are on the crystal's structure and ground state.", "r²SCAN can give a metal moments that are too large, or that the real one lacks, and can choose the wrong order."], "caution": "Some of these results are doubtful; see the notes after them.", "values": {"log_moment_slope_with_log_volume": 1.73, "hydrostatic_bulk_modulus_GPa": 249}, "structure": {"cell": {"a": 3.899, "c": 7.759}, "sites": [["Ni", "1a", 0, 0, 0], ["Pd", "1b", 0, 0, 0.5], ["Pt", "1c", 0.5, 0.5, 0], ["Pt", "1d", 0.5, 0.5, 0.5], ["Pt", "4i", 0, 0.5, 0.241]], "relaxed_in": "r²SCAN", "starting_structure": "a calculated one from the Alexandria database"}, "ground_state": {"method": "r²SCAN", "program": "dft", "energy_above_hull_meV_per_atom": 0, "magnetic_order": "ferromagnetic"}, "notes_on_the_results": {"notes": ["With 2% less and more volume (steps of 0.02 in ln V), and the shape and atoms relaxed, in the same magnetic order, the pressure changes by +5.25 and −4.71 GPa, which is a bulk modulus of 249 GPa. Each 1% of volume changes a by 0.34% and c by 0.33%.", "The integral of the spin density's size, which is 0.34 μB per atom, changes by −3.36% when squeezed and by +3.54% when stretched, so d ln m/d ln V is 1.73. The net moment changes by −0.078 and +0.083 μB per formula unit.", "Its elastic constants didn't settle whether the structure is mechanically stable, and these results are for it with its symmetry kept."]}, "run_times": {"this_property": ["r²SCAN relaxation in a fixed cell, 7 runs (8 atoms, 810 k-points, spin-polarised): from 21 s (1 step) to 68 s (3 steps) on 16 vCPUs, summing to 5.4 min."]}}